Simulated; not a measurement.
{"material": "Pt(111) on BaF₂(111) (fluorite structure)", "family": "metal films on oxides and halides", "design": {"metal": "Pt(111)", "substrate": "BaF2(111)"}, "interface": "Pt(111) on BaF₂(111) (fluorite structure)", "metal_structure": "fcc", "model": "A clean film on a clean face, at 0 K. It is strained to a common cell with at least six of its atoms to a layer, and never to a smaller one or a multiple of that, even where the two lattices match, so it usually meets the face at many different sites. The work of adhesion is the work to part them, or twice the metal's surface energy if that is less. The contact angle follows from it by the Young–Dupré equation.", "method": "r²SCAN+rVV10 with PAW at 450 eV, in the DFT code. The learned potential PET-MAD searched for the face's reconstruction and the film's placing, and DFT relaxed the lowest that it found, with the ceramic's lower half held and the film's outer layers rigid. There is no dipole correction. Each material's crystal and surface energy, and an insulator's band edges, were calculated once beforehand, and aren't among this design's timed runs.", "check_against_measurements": {"summary": "The work of adhesion was compared with published wetting, mostly read at second hand (Harding 1970, Ogino 1973, Li 1992, Gladkikh 2015, and others). Nearly all is of liquid drops, whose works were divided by 0.78, the median ratio of the liquids' measured tensions to the calculated surface energies. On 46 pairs, changes were 0.73 J/m² off, against 0.84 for predicting none, but changes of substrate alone were no better than predicting none, and Fe, Co and Ni on silica came out about 1 J/m² too low. So the least change is supported only for a change of metal. A single contact angle, fitted to all pairs, does better, at 0.60. Pairs that reacted in the laboratory were left out, though some are allowed here, such as Ti on MgO. The angle was not scored, and the height and the barrier are unchecked. Three pairs that were found later, on Y₂O₃ and BaTiO₃, were missed by 0.4 to 0.6 J/m², and leave those figures nearly as they are. Only 16 of the listed crystals were compared, so the rest are unchecked, as are films of Sb, Bi and compounds.", "properties": {"work of adhesion": {"bar": "missed, with an error in a change of 0.73 J/m² where at most 0.45 was allowed, and 73% of signs right where 80% were needed", "least_change_taken_as_resolved": "0.8 J/m²"}}, "failed": {"a work of adhesion's change between two substrates": "an error in a change of 0.68 J/m², against a bar of 0.45 and 0.60 for predicting no change"}}, "known_limit": "The work to part is the strained film's, while the metal's surface energy is the unstrained one. The contact angle, the cap on the work of adhesion and any interface energy therefore mix the two, and may be biased where the strain changes the film's area by over 5%, as it does in this cell. The size of that bias wasn't calculated.", "caution": "Some of these results are doubtful; see the notes after them.", "work_of_adhesion_J_per_m2": 0.59, "work_to_part_J_per_m2": 0.59, "work_to_part_before_sides_relax_J_per_m2": 0.65, "work_to_part_by_PET_MAD_J_per_m2": 0.33, "given_back_as_sides_relax_J_per_m2": {"film": 0.02, "ceramic": 0.04}, "contact_angle_degrees": 136, "metal_surface_energy_J_per_m2": 2.1, "ceramic_surface_energy_mean_of_both_faces_J_per_m2": 0.43, "first_layer_above_highest_ceramic_atom_angstrom": 2.3, "first_layer_to_nearest_ceramic_atom": {"Pt–F": {"least_angstrom": 2.2, "mean_angstrom": 3.05, "film_atoms": 7, "film_atoms_near_the_least": 1, "near_means_within_angstrom": 0.35}, "Pt–Ba": {"least_angstrom": 3.5, "mean_angstrom": 3.77, "film_atoms": 7, "film_atoms_near_the_least": 4, "near_means_within_angstrom": 0.35}}, "in_the_top_angstrom_of_a_cell_of_the_bare_face": "1 F and 1 Ba", "area_angstrom2": 49.3, "film_principal_strains": [0.0275, 0.0275], "angle_as_laid_between_film_shortest_in_plane_bond_and_face_shortest_repeat_degrees": 10.9, "k_mesh": [4, 4, 1], "electron_barrier_with_HSE06_edges_eV": 4.54, "ceramic_HSE06_gap_on_its_mesh_eV": 8.87, "barrier_range_over_the_middle_atoms_eV": 0.05, "barrier_definition": "The bulk's HSE06 conduction edge, lined up on the electrostatic potential at the slab's middle atoms, less the slab's r²SCAN+rVV10 Fermi level. The range is the span of those atoms' line-ups. That span is between single sites of a thin, relaxed slab, and isn't the mean's error. In 173 test designs the innermost atoms alone moved the mean by at most about 0.25 eV.", "bulk_HSE06_and_r2SCAN_edges_seconds_on_16_CPUs": 5, "structure_relaxed_by_PET_MAD": {"cell_angstrom": [[0.0, 7.546, 0.0], [-6.535, -3.773, 0.0], [0.0, 0.0, 29.023]], "elements": ["F", "F", "F", "Ba", "Ba", "Ba", "F", "F", "F", "F", "F", "F", "Ba", "Ba", "Ba", "F", "F", "F", "F", "F", "F", "Ba", "Ba", "Ba", "F", "F", "F", "Pt", "Pt", "Pt", "Pt", "Pt", "Pt", "Pt", "Pt", "Pt", "Pt", "Pt", "Pt", "Pt", "Pt", "Pt", "Pt", "Pt", "Pt", "Pt", "Pt", "Pt", "Pt", "Pt", "Pt", "Pt", "Pt", "Pt", "Pt"], "positions_angstrom": [[-6.53, -1.258, 5.5], [-4.351, 2.515, 5.5], [-2.173, 6.288, 5.5], [-2.176, 1.257, 6.322], [-6.533, 1.257, 6.322], [-4.355, 5.03, 6.322], [-4.351, 0.0, 7.232], [-2.172, 3.774, 7.232], [-6.529, 3.774, 7.232], [-2.177, 1.259, 8.972], [-6.534, 1.259, 8.972], [-4.355, 5.032, 8.972], [-4.357, -0.0, 9.886], [-2.178, 3.773, 9.886], [0.0, 0.0, 9.886], [-6.538, -1.253, 10.808], [-4.353, 2.507, 10.804], [-2.165, 6.295, 10.803], [-4.348, -0.039, 12.562], [-2.202, 3.791, 12.562], [-6.486, 3.8, 12.565], [-6.544, -1.244, 13.473], [-4.35, 2.49, 13.465], [-2.144, 6.303, 13.46], [-2.172, 1.259, 14.208], [-6.527, 1.257, 14.195], [-4.314, 5.035, 14.49], [-7.859, 0.752, 16.866], [-8.821, 3.461, 16.887], [-10.695, 1.294, 16.777], [-6.036, 2.898, 16.871], [-9.744, 6.143, 16.883], [-5.082, 7.786, 16.871], [-6.957, 5.605, 16.898], [-6.332, 1.292, 19.1], [-7.266, 3.98, 19.098], [-9.154, 1.82, 19.052], [-11.0, -0.315, 19.063], [-8.198, 6.689, 19.094], [-10.071, 4.526, 19.098], [-5.387, 6.138, 19.072], [-4.776, 1.827, 21.256], [-5.71, 4.522, 21.256], [-7.577, 2.366, 21.256], [-9.444, 0.21, 21.256], [-6.643, 7.218, 21.256], [-8.51, 5.062, 21.256], [-10.378, 2.906, 21.256], [-7.888, 0.749, 23.523], [-8.822, 3.444, 23.523], [-10.689, 1.288, 23.523], [-6.021, 2.905, 23.523], [-9.755, 6.14, 23.523], [-5.087, 7.757, 23.523], [-6.954, 5.6, 23.523]]}, "structure_relaxed_by_DFT": {"cell_angstrom": [[0.0, 7.546, 0.0], [-6.535, -3.773, 0.0], [0.0, 0.0, 29.023]], "elements": ["F", "F", "F", "Ba", "Ba", "Ba", "F", "F", "F", "F", "F", "F", "Ba", "Ba", "Ba", "F", "F", "F", "F", "F", "F", "Ba", "Ba", "Ba", "F", "F", "F", "Pt", "Pt", "Pt", "Pt", "Pt", "Pt", "Pt", "Pt", "Pt", "Pt", "Pt", "Pt", "Pt", "Pt", "Pt", "Pt", "Pt", "Pt", "Pt", "Pt", "Pt", "Pt", "Pt", "Pt", "Pt", "Pt", "Pt", "Pt"], "positions_angstrom": [[-6.53, -1.258, 5.5], [-4.351, 2.515, 5.5], [-2.173, 6.288, 5.5], [-2.176, 1.257, 6.322], [-6.533, 1.257, 6.322], [-4.355, 5.03, 6.322], [-4.351, 0.0, 7.232], [-2.172, 3.774, 7.232], [-6.529, 3.774, 7.232], [-2.177, 1.259, 8.972], [-6.534, 1.259, 8.972], [-4.355, 5.032, 8.972], [-4.357, 0.0, 9.886], [-2.178, 3.773, 9.886], [0.0, 0.0, 9.886], [-6.544, -1.252, 10.81], [-4.355, 2.502, 10.808], [-2.164, 6.296, 10.804], [-4.353, -0.057, 12.558], [-2.215, 3.798, 12.557], [-6.468, 3.804, 12.56], [-6.553, -1.242, 13.462], [-4.348, 2.479, 13.458], [-2.133, 6.307, 13.448], [-2.174, 1.257, 14.117], [-6.532, 1.254, 14.137], [-4.297, 5.038, 14.537], [-7.876, 0.732, 16.84], [-8.816, 3.456, 16.859], [-10.7, 1.293, 16.732], [-6.051, 2.903, 16.852], [-9.755, 6.135, 16.855], [-5.081, 7.782, 16.851], [-6.966, 5.605, 16.871], [-6.339, 1.288, 19.055], [-7.274, 3.978, 19.058], [-9.161, 1.811, 19.014], [-11.007, -0.302, 19.022], [-8.201, 6.682, 19.054], [-10.072, 4.532, 19.056], [-5.374, 6.132, 19.026], [-4.783, 1.826, 21.193], [-5.716, 4.521, 21.193], [-7.584, 2.365, 21.193], [-9.451, 0.209, 21.193], [-6.65, 7.216, 21.193], [-8.517, 5.06, 21.193], [-10.384, 2.904, 21.193], [-7.895, 0.748, 23.459], [-8.828, 3.443, 23.459], [-10.696, 1.287, 23.459], [-6.028, 2.904, 23.459], [-9.762, 6.138, 23.459], [-5.094, 7.756, 23.459], [-6.961, 5.599, 23.459]]}, "notes_on_the_results": {"warnings": ["The ceramic's top, from which the height is taken, is at its highest F, and 0.29 Å above the bare face's. Of the atoms in its outer 1 Å, 1 of 3 F has risen by 0.29 Å and 1 of 3 F has sunk by 0.12 Å. The rest have kept their heights within 0.1 Å."]}, "run_times": ["search of a film's placings with PET-MAD (55 atoms): 59 s on 16 vCPUs (AMD EPYC).", "r²SCAN+rVV10 relaxation of a slab, 5 runs (27 to 55 atoms): 53 to 152 s each on 16 vCPUs (AMD EPYC, Intel Xeon).", "r²SCAN+rVV10 levels of a slab (55 atoms): 44 s on 16 vCPUs (AMD EPYC)."]}